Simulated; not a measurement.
{"formula": "BaPt2Al9", "space_group": "I4_1/amd", "property": "plasma frequency and Fermi velocity", "method": {"name": "r²SCAN", "program": "The DFT code and BoltzTraP2 26.3.1", "known_error": "In our tests on 28 metals, its plasma frequencies missed the measured ones by 13% in the median and were mostly too high, most of all in the magnets Fe and FeSn, at 1.7 and 2.6 times the measured."}, "notes": ["BoltzTraP2 interpolated the bands from 2376 irreducible k-points. The sums over the Fermi surface are at 300 K, without spin–orbit coupling. The plasma frequency is Drude's, unscreened. All electrons are taken to have one mean free path λ, which isn't calculated. Correlations that make electrons heavier are left out."], "structure": {"origin_choice": 2, "cell": {"a": 10.737, "c": 7.376}, "sites": [["Ba", "4a", 0, 0.75, 0.125], ["Pt", "8d", 0, 0, 0.5], ["Al", "4b", 0, 0.25, 0.375], ["Al", "32i", 0.1234, 0.0472, 0.1887]], "relaxed_in": "r²SCAN", "starting_structure": "a calculated one from the Alexandria database"}, "values": {"plasma_frequency_eV": 3.29, "rms_fermi_velocity_1e5_m_per_s": 4.58, "resistivity_times_mean_free_path_1e-16_ohm_m2": 23.4, "lowest_plasma_frequency_eV": 2.35, "highest_plasma_frequency_eV": 4.64, "resistivity_times_mean_free_path_along_best_axis_1e-16_ohm_m2": 13.3, "resistivity_times_mean_free_path_along_worst_axis_1e-16_ohm_m2": 37.8}, "ground_state": {"method": "r²SCAN", "program": "dft", "energy_above_hull_meV_per_atom": 57, "magnetic_order": "none"}, "notes_on_the_results": {"notes": ["The plasma frequency is 2.35 eV in the ab plane and 4.64 along c, with a root mean square of 3.29. On their own k-mesh, these sums have 0.35 states per eV and atom at the Fermi level.", "The resistivity times λ is 37.8 × 10⁻¹⁶ Ω m² in the ab plane and 13.3 along c, with a harmonic mean of 23.4."]}, "run_times": {"this_property": ["r²SCAN single point with band energies, 12 runs (24 atoms, 108 k-points): from 8 s (bands at 29 k-points) to 72 s (bands at 1,188 k-points) on 16 vCPUs (AMD EPYC), summing to 6.3 min.", "BoltzTraP2, band interpolation and Boltzmann transport, 6 runs (24 atoms, 8 bands): from 4 s (29 irreducible k-points) to 61 s (2,376 irreducible k-points) on 4 vCPUs (AMD EPYC), summing to 91 s.", "Together these used 1.8 vCPU-hours."]}}